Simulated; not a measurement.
{"series": "XPS lines: the passivants of one bond (at Si128–Si129, one of the stack's own Si–Si bonds) in a stack of nitrided SiO₂ on Si(001), by the passivant", "what_changes": "the passivant. The atom with the hole differs too, as each member says", "about": "These values are gathered from the members' own records, and the series may have further members that aren't given here. A pair of members is compared in the methods that have both. The methods disagree on it if two put it in opposite orders, each by more than any stated margin, and it's otherwise too close to tell if one is within that margin. Signs are counted likewise. A percentage is null where the mean size is within the margin. Agreement between methods doesn't show that they're right.", "quantities": [{"quantity": "the change that the defect makes in an atom's N 1s binding energy, in eV, with the defect in charge 0"}, {"quantity": "the change that the defect makes in an atom's Si 2p binding energy, in eV, with the defect in charge 0"}, {"quantity": "the change that the defect makes in an atom's O 1s binding energy, in eV, with the defect in charge 0"}, {"quantity": "the change that the defect makes in an atom's O 1s binding energy, in eV, with the defect in charge −1"}, {"quantity": "the change that the defect makes in an atom's O 1s binding energy, in eV, with the defect in charge +1"}, {"quantity": "the change that the defect makes in an atom's Si 2p binding energy, in eV, with the defect in charge +1"}, {"quantity": "the change that the defect makes in an atom's Si 2p binding energy, in eV, with the defect in charge −1"}, {"quantity": "the added atom's O 1s binding energy from the valence edge of Si, in eV, with the defect in charge 0", "methods_and_checks": ["XPS binding energies by ΔSCF in VASP 6.6.1, with plane waves to 420 eV and PAW potentials, in the screened hybrid HSE06, the meta-GGA r²SCAN and the GGA PBEsol, each self-consistent. A binding energy is the total energy with one core electron taken from one atom, less the ground state's, with the atoms held. The valence electrons relax about the hole. The hole is spherical and has no spin, and the other core electrons are frozen, so there are no multiplets, spin–orbit splittings, satellites or widths. The structures were relaxed beforehand in our DFT code's HSE06. The runs have the one k-point (¼, ¼, ¼). The electron leaves the cell, and the hole's periodic images are removed by this study's own solution of Komsa and Pasquarello's model, with the layers' calculated optical permittivities. That leaves a lone hole at its nearest interface, with the thick layer on each side going on for ever, and with any layer of under 8.5 Å between them as it is. No layer has free carriers. The defect has the lowest form that a search found near its site, from starts that were built by rule or proposed by learned potentials. It's named as it was built, and its bonds show what it became. Only a few of the added and near atoms have a hole. Most near ones were picked for a bond to an added atom or for the largest change of their potential in our DFT code, so they aren't typical. Each charge has the spin that a search for lower electronic states found in our DFT code, and keeps it with the hole. Of the charges that stayed at the defect, those given are up to three that HSE06 has lowest as the Fermi level crosses the gap of Si, with the one at its top, and the neutral one of a bare O vacancy. None under −4 was tried, and those over +4 only for some impurities and added protons. The defect's own images are removed by that model too, with static permittivities, and its cell is lined up with the clean stack at the far atoms. Each binding energy is calculated as a difference from the same line in a gas, and put on an absolute scale by the measured O 1s at 539.9 eV in H₂O (as given in Huang, J. Chem. Theory Comput., 20, 7990, 2024). A shift uses no measured value. The valence edge of Si is its bulk's, at the layer's middle in the clean stack, in each functional's own bands, and a crystal's includes spin–orbit coupling. Its distance from this cell's last filled level is our DFT code's, with r²SCAN's for PBEsol. A measurement from the Fermi level is higher by that level's height over the edge. Against measurements, this study's HSE06 values (r²SCAN's at metals) were off on average by 0.32 eV (28.4%) in 55 shifts of atoms at interfaces or defects (with the right sign in 50 of the 51 of 0.3 eV or more), 0.33 eV (12.1%) in 16 shifts between layers (with the right sign in 16 of the 16 of 0.3 eV or more) and 0.42 eV (42% of a typical shift of 1 eV) in 38 lines counted from another element's or from a metal's Fermi level. Our marks are 25% with nine right signs in ten for each of the first two groups, and 0.5 eV for the third. By those, the first misses. Without GeO₂'s values, whose miss led us to change Ge's PAW file, the first group was 0.29 eV (26.6%) off, and the first misses. 49 more measured values have no calculated one. A measured peak's assignment to a bonding is itself often inferred, and some were measured on another shell, as Ga's and Ge's 3d. Of the shifts in the first two groups, O's 12 were 0.50 eV (32.1%) off. As a test of the frozen core, HSE06's shifts between gas molecules were set against all-electron ΔSCF in PySCF: O 1s was, on average over 15 shifts, 0.02 eV (1%) off. Each value is one atom's, in one small model, and atoms of one bonding differ by a few tenths of an eV in a glass. The core is frozen but for the hole."], "members": [{"member": "one of the stack's own Si–Si bonds, with H and OH, 1.0 Å into the Si from interface 1: O264, added, with bonds to one H and one Si", "HSE06": 531.83, "r²SCAN": 532.14, "PBEsol": 532.25}, {"member": "one of the stack's own Si–Si bonds, with O, 1.1 Å into the Si from interface 1: O263, added, with bonds to two Si", "HSE06": 530.79, "r²SCAN": 531.12, "PBEsol": 531.31}], "agreement": {"margin": 0.1, "all methods": {"on_each_member's_sign": {"agree": 2, "disagree": 0}, "on_each_pair's_order": {"agree": 1, "disagree": 0}}, "r²SCAN against HSE06": {"on_each_member's_sign": {"agree": 2, "disagree": 0}, "on_each_pair's_order": {"agree": 1, "disagree": 0}, "mean_difference": 0.32, "mean_absolute_difference_as_percent_of_the_mean_size": 0.1, "mean_absolute_difference_in_changes_between_members_as_percent_of_their_mean_size": 1.9}, "PBEsol against HSE06": {"on_each_member's_sign": {"agree": 2, "disagree": 0}, "on_each_pair's_order": {"agree": 1, "disagree": 0}, "mean_difference": 0.47, "mean_absolute_difference_as_percent_of_the_mean_size": 0.1, "mean_absolute_difference_in_changes_between_members_as_percent_of_their_mean_size": 9.6}}}]}